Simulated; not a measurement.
{"formula": "NbPd9Cu2", "space_group": "P4/mmm", "property": "orbital make-up of the electronic states", "method": {"name": "r²SCAN, with Löwdin's projections of the states", "program": "our DFT code", "known_error": "In our tests on 61 crystals, our DFT code and VASP agreed within 0.05 eV on a centre and 1 point on a share nine times in ten, but another choice of orbitals often changes a share by 10 to 60% of itself, and typically moves a centre by 0.1 eV, or by 0.3 for an early metal's d and 0.7 for a metal's p."}, "notes": ["Our DFT code projects the states on free atoms' orbitals, made orthogonal by Löwdin's method, and our own script averages over energy, so counts and shares are approximate.", "A shell's centre is the mean energy of the middle 80% of its filled states, over all its element's atoms, and its marks are the means around their 10% and 90% points. Its count includes its share of the bonds, so a formally empty shell has one too.", "Energies are from the Fermi level, and states are counted down to −12 eV, or −17 for Nb 4d. A shell may have gaps between its marks, so its centre is a mean and needn't be a level. Weight in a distant band can pull a mark far out, and the centre too.", "Densities of states are of both spins, and are converged to about 5%, except beside narrow peaks and in dips. Those at the Fermi level are averaged over about 0.1 eV, so beside a steep edge they take in its tail.", "The rest of the states lies in shells that aren't named, such as most elements' outer s, or in no orbital, as between the atoms. Most metals' empty p shells aren't projected on, so their neighbours' counts and shares take in part of that weight."], "structure": {"cell": {"a": 3.899, "c": 11.508}, "sites": [["Nb", "1a", 0, 0, 0], ["Pd", "1c", 0.5, 0.5, 0], ["Pd", "2e", 0, 0.5, 0.5], ["Pd", "2h", 0.5, 0.5, 0.3336], ["Pd", "4i", 0, 0.5, 0.1675], ["Cu", "2g", 0, 0, 0.3396]], "relaxed_in": "r²SCAN", "starting_structure": "a calculated one from the Alexandria database"}, "values": {"filled_shells": {"Nb 4d": {"electrons_per_atom": 3.9, "centre_eV": -3.4, "lower_mark_eV": -5.5, "upper_mark_eV": -0.8}, "Pd 4d": {"electrons_per_atom": 9.3, "centre_eV": -2.88, "lower_mark_eV": -5.0, "upper_mark_eV": -0.7}, "Cu 3d": {"electrons_per_atom": 9.8, "centre_eV": -2.09, "lower_mark_eV": -3.6, "upper_mark_eV": -0.9}}, "states_at_the_fermi_level_per_eV_per_atom": 0.93, "mean_states_per_eV_per_atom_in_ranges_from_the_fermi_level": {"−1.5 to 0 eV": 1.45, "−0.3 to 0 eV": 1.0, "0 to 0.3 eV": 0.69, "0 to 1.5 eV": 0.5}, "shares_at_the_fermi_level_percent": {"Pd 4d": 71, "Nb 4d": 10, "Cu 3d": 6, "the rest": 14}, "states_at_the_fermi_level_per_eV_per_atom_of_its_element": {"Nb 4d": 1.08, "Pd 4d": 0.88, "Cu 3d": 0.32}}, "ground_state": {"method": "r²SCAN", "program": "our DFT code", "energy_above_hull_meV_per_atom": 47, "magnetic_order": "none"}, "notes_on_the_results": {"notes": ["Within 1.5 eV of the Fermi level the density of states, per eV and atom and averaged over about 0.1 eV, is highest (2.11) at −1.45 eV. Within 1.5 eV of the Fermi level it is lowest (0.33) at +0.65 eV."]}, "run_times": {"this_property": ["Our DFT code, r²SCAN single point with density of states (12 atoms, 243 k-points, 1,734-point k-mesh for the density of states): 31 s on 16 vCPUs (Intel Xeon)."]}}